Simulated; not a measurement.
{"formula": "Ca4(CN2)N2", "space_group": "Pnma", "property": "electronic permittivity and Born charges", "method": {"name": "HSE06 perturbation theory, with the ions held, on the structure from r²SCAN", "program": "dft", "known_error": "In our tests of HSE06 on 19 crystals without moments, the electronic permittivity was typically 2% from the measured one, and at worst 35% too low."}, "notes": ["The indices and the reflectance, at normal incidence, hold well below the gap and above the vibrations, and the polarisability is by Clausius and Mossotti's relation. A single permittivity is a mean over directions, and the single index and the reflectance follow from the mean electronic permittivity. The principal indices are listed lowest first, and the birefringence is their spread.", "Tensors have x along a and y in the plane of a and b, and a Born tensor is that of the atom at its site's listed position, with a row for each direction of the field. An element's sites are numbered in the structure's order.", "The structure's stability wasn't tested in HSE06.", "The remaining notes are on the crystal's structure and ground state.", "The gap in r²SCAN is typically 20 to 30% too narrow, by our tests."], "values": {"electronic_permittivity": 4.3, "refractive_index": 2.07, "principal_refractive_indices": [2.027, 2.074, 2.117], "birefringence": 0.09, "reflectance_below_the_gap": 0.122, "electronic_polarisability_Å3_per_formula_unit": 17.6, "electronic_permittivity_tensor": [[4.48, 0, 0], [0, 4.11, 0], [0, 0, 4.3]], "born_charges_e": [{"site": "Ca1", "mean": 2.01, "tensor": [[2.24, 0, 0.01], [0, 1.92, 0], [0.4, 0, 1.86]]}, {"site": "Ca2", "mean": 2.0, "tensor": [[1.94, 0, -0.2], [0, 2.29, 0], [0.05, 0, 1.76]]}, {"site": "Ca3", "mean": 2.3, "tensor": [[2.29, 0, -0.11], [0, 2.44, 0], [-0.01, 0, 2.18]]}, {"site": "Ca4", "mean": 2.33, "tensor": [[2.3, 0, 0.23], [0, 2.2, 0], [-0.08, 0, 2.48]]}, {"site": "C", "mean": 1.32, "tensor": [[3.1, 0, 2.0], [0, -0.28, 0], [2.29, 0, 1.14]]}, {"site": "N1", "mean": -2.93, "tensor": [[-2.88, 0, -0.14], [0, -3.43, 0], [-0.17, 0, -2.48]]}, {"site": "N2", "mean": -2.01, "tensor": [[-2.92, 0, -0.83], [0, -0.91, 0], [-1.16, 0, -2.21]]}, {"site": "N3", "mean": -2.03, "tensor": [[-3.07, 0, -0.77], [0, -1.16, 0], [-1.1, 0, -1.85]]}, {"site": "N4", "mean": -2.98, "tensor": [[-2.99, 0, -0.43], [0, -3.08, 0], [0.19, 0, -2.87]]}]}, "structure": {"cell": {"a": 11.414, "b": 3.555, "c": 13.841}, "sites": [["Ca", "4c", 0.1133, 0.25, 0.1718], ["Ca", "4c", 0.1403, 0.25, 0.7605], ["Ca", "4c", 0.3764, 0.25, 0.8845], ["Ca", "4c", 0.3797, 0.25, 0.46], ["C", "4c", 0.3603, 0.25, 0.0873], ["N", "4c", 0.2332, 0.25, 0.3154], ["N", "4c", 0.2672, 0.25, 0.0423], ["N", "4c", 0.4543, 0.25, 0.1318], ["N", "4c", 0.5003, 0.25, 0.6167]], "relaxed_in": "r²SCAN", "starting_structure": "a calculated one from the Materials Project"}, "ground_state": {"method": "r²SCAN", "program": "dft", "energy_above_hull_meV_per_atom": 0, "magnetic_order": "none"}, "run_times": {"this_property": ["HSE06 single point (36 atoms, 8 k-points): 29 s on 16 vCPUs (AMD EPYC).", "HSE06 DFPT permittivity and Born charges with their ground state (36 atoms, 8 k-points, further k-points of its own for the field's response): 1.8 min on 32 vCPUs (AMD EPYC).", "Together these used 65 vCPU-minutes."]}}